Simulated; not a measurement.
{"title": "First ligand exchange, on hydroxylated bixbyite Y₂O₃(111), with 3.1 bridging OH per nm²: SiMe₃(NMe₂) binds at O–H and loses NMe₂ as HNMe₂", "sort": "first ligand exchange", "process": "Steps of this sort occur in an inhibitor's adsorption for area-selective deposition. These molecules and this surface are one of many combinations that were calculated for comparison, and need not be a working process.", "equation": "O–H* + SiMe₃(NMe₂) → O–SiMe₃* + HNMe₂", "notation": "A star marks what is bound to the surface. Me is methyl and NMe₂ is dimethylamido.", "surface": "hydroxylated bixbyite Y₂O₃(111), with 3.1 bridging OH per nm²", "molecules": ["SiMe₃(NMe₂), (dimethylamino)trimethylsilane (DMATMS)", "HNMe₂, dimethylamine"], "series": [{"series": "on several surfaces: SiMe₃(NMe₂) binds at X–H and loses NMe₂ as HNMe₂", "what_changes": "the surface", "here": "hydroxylated bixbyite Y₂O₃(111), with 3.1 bridging OH per nm²"}], "method": {"slab": "The slab was cut from the bulk crystal, with 3 trilayers, of which the lowest is held. Water was split on it, at places that were sought with the learned potential PET-MAD and ranked in r²SCAN+rVV10. Its back has the same ending, which is held too. The cell has r²SCAN+rVV10's own lattice constants. For this record DFT relaxed all but the 49 held atoms of the slab's 138 (Y₄₈H₁₂O₇₈), in a periodic cell of 14.97 by 14.97 Å at 120° (1.94 nm²) that is 27.5 Å high.", "dft": "Plane-wave PAW DFT in our DFT code, with a cutoff of 540 eV (around which the plane waves fade out), the Γ point alone, Gaussian smearing of 0.01 eV and a dipole correction. Each gas is one molecule in a box, at the same cutoff. Structures were converged on r²SCAN+rVV10's own forces, to 0.03 eV/Å unless a doubt says otherwise, by our optimiser, in which a learned potential only chooses the next point. Each energy is then a single point with a search for lower electronic states, magnetic ones included. The values in HSE06-D3(BJ), rev-vdW-DF2, RPBE and ωB97M-V are such single points on r²SCAN+rVV10's structures, and not those methods' own minima or saddles. RPBE has no dispersion term, so can put a state that dispersion binds, as it does a large adsorbed molecule, far too high.", "search": "Paths were searched with the potential PET-MAD (PET-MAD-S 1.6, learned from r²SCAN without spin), with D3(BJ) added. From 3 choices of reacting atoms it relaxed 221 poses with the bonds half made, tried to climb from 32 of them to saddles, and drove the bonds from 20 other starts, and found 49 paths, repeats included. The choices were of these sorts: at an OH bonded to three Y, with that group's own hydrogen; at an OH bonded to three Y, with the proton of a neighbour, an OH bonded to three Y; at an O atom bonded to four Y, with the proton of a neighbour, an OH bonded to three Y. A second learned potential made 151 further searches for saddles and relaxed 200 poses of the adsorbed gas. The path that is given began as the second potential's proposal. 6 of the lowest paths were then tried in DFT. Each saddle has a negative curvature in DFT, and was followed down on both sides. A lower path, or another reaction altogether, may exist. Any barrier between the gas and the path's start wasn't searched for in DFT.", "zero_point_terms": "They are harmonic, from the vibrations of 12 atoms at and around the reacting bonds, with all the others held. Each is for r²SCAN+rVV10's own states, and needn't suit a method whose value is between others. None is given for a value whose free molecule isn't wholly among those atoms. ", "warnings": "The optimiser's points go through the program's interface for dynamics, which can warn of a trajectory's energy whenever the search jumps to an unrelated structure. A real change of electronic state at a given structure shows against its single point, and is then listed as a doubt."}, "known_errors": ["This sort of step missed our check against measurements. Against 4 measured apparent activation energies, of silanes with silica's OH and of water with Al–CH₃, with zero-point terms added, r²SCAN+rVV10 was off by 0.27 eV on average (31% of their mean size), and too low in 2. On the same structures the error was 0.26 eV (30%) in HSE06-D3(BJ), 0.28 eV (33%) in rev-vdW-DF2, 0.48 eV (56%) in RPBE. Of 5 differences over 0.3 eV between those cases, r²SCAN+rVV10 had the right sign in 3, and was off by 0.45 eV (55%) on average. One reference was measured in supercritical CO₂, and one is our slope through two measured rates. No barrier of a metal precursor, or on a nitride, was checked. As a rough test of energies, one molecule's ligand exchanges in r²SCAN+rVV10 released this share of a whole cycle's measured heat, which includes the film's condensation: 72% for Al₂O₃.", "In 97 random steps of this kind, searched with one potential, a second search with twice the tries found a path more than 0.1 eV lower, or one with no barrier, in 16, where barriers averaged 0.9 eV. Three slower ones hadn't ended, and neither search can find a mechanism that wasn't among its routes.", "On our structures, mostly of non-metals, VASP's single points repeated 133 of r²SCAN+rVV10's barriers to 0.008 eV on average (1% of their mean size), and 159 reaction energies to 0.012 eV (1%). A finer k-mesh moved such values by under 0.01 eV on average (under 1%), and by 0.17 eV at most.", "Energies are electronic ones, extrapolated to no smearing, with no zero-point, thermal or entropy terms and no spin–orbit coupling. They hold for this slab and coverage, and the slab's size wasn't varied for this case."], "doubts": ["Some of these results are doubtful; see the notes after them."], "reacting_bonds": {"site_and_mechanism": "at an OH bonded to three Y, with that group's own hydrogen", "bonds_to_form": ["H138–N153", "Si139–O132"], "bonds_to_break": ["O132–H138"], "bonds_free_to_break_or_stay": ["Si139–N153"]}, "outcome": "Two saddles were found on the path.", "values": [{"quantity": "barrier", "definition": "The energy of saddle 1 less that of the adsorbed complex. It's the path's largest rise from a minimum to a later saddle. The path itself starts 0.19 eV above the latter, and no barrier between those two was calculated.", "eV": {"r²SCAN+rVV10": 1.11, "HSE06-D3(BJ)": 1.05, "rev-vdW-DF2": 1.14, "RPBE": 1.48, "ωB97M-V": 1.17}, "agreement": "The slab's 4 methods with dispersion span 0.12 eV, or 11% of r²SCAN+rVV10's value.", "zero_point_term_to_add_eV": {"r²SCAN+rVV10": 0.01}}, {"quantity": "saddle's energy from the gas", "definition": "The energy of saddle 1 less that of the reactants apart. It's negative where the saddle lies below the gas's level.", "eV": {"r²SCAN+rVV10": 0.15, "HSE06-D3(BJ)": -0.05, "rev-vdW-DF2": 0.37, "RPBE": 1.88, "ωB97M-V": 0.16}, "agreement": "The slab's 4 methods with dispersion disagree on the sign, and span 0.42 eV, or 280% of r²SCAN+rVV10's value. RPBE, without dispersion, has the same sign as r²SCAN+rVV10."}, {"quantity": "reverse barrier", "definition": "The energy of saddle 1 less that of the path's end. It's the largest such rise on the way back from the path's end.", "eV": {"r²SCAN+rVV10": 2.25, "HSE06-D3(BJ)": 2.28, "rev-vdW-DF2": 2.23, "RPBE": 2.5, "ωB97M-V": 2.3}, "agreement": "The slab's 4 methods with dispersion span 0.07 eV, or 3% of r²SCAN+rVV10's value.", "zero_point_term_to_add_eV": {"r²SCAN+rVV10": -0.07}}, {"quantity": "largest rise", "definition": "Each method's own largest rise from one state to a later one, between the reactants and the products, among the states that it calculated. In r²SCAN+rVV10 it's from the adsorbed complex to saddle 1.", "eV": {"r²SCAN+rVV10": 1.11, "HSE06-D3(BJ)": 1.05, "rev-vdW-DF2": 1.14, "RPBE": 1.88, "ωB97M-V": 1.17}, "agreement": "The slab's 4 methods with dispersion span 0.12 eV, or 11% of r²SCAN+rVV10's value.", "zero_point_term_to_add_eV": {"r²SCAN+rVV10": 0.01}}, {"quantity": "adsorption energy", "definition": "The energy of the adsorbed complex less that of the reactants apart. It's negative where the gas binds, before it reacts. Places near the reacting sites were searched, and DFT also began from the lowest pose of a separate search over the whole face.", "eV": {"r²SCAN+rVV10": -0.95, "HSE06-D3(BJ)": -1.1, "rev-vdW-DF2": -0.77, "RPBE": 0.41, "ωB97M-V": -1.01}, "agreement": "The slab's 4 methods with dispersion agree on the sign, and span 0.33 eV, or 35% of r²SCAN+rVV10's value. RPBE, without dispersion, has the opposite sign to r²SCAN+rVV10."}, {"quantity": "reaction energy", "definition": "The energy of the products apart less that of the reactants apart. It's negative where the step releases energy. The surface after was relaxed from this path's end, and may not be in its lowest form.", "eV": {"r²SCAN+rVV10": -1.12, "HSE06-D3(BJ)": -1.29, "rev-vdW-DF2": -0.98, "RPBE": -0.55, "ωB97M-V": -1.12}, "agreement": "The slab's 4 methods with dispersion agree on the sign, and span 0.31 eV, or 28% of r²SCAN+rVV10's value. RPBE, without dispersion, has the same sign as r²SCAN+rVV10."}, {"quantity": "reaction energy before anything leaves", "definition": "The energy of the path's end less that of the reactants apart.", "eV": {"r²SCAN+rVV10": -2.1, "HSE06-D3(BJ)": -2.33, "rev-vdW-DF2": -1.85, "RPBE": -0.62, "ωB97M-V": -2.14}, "agreement": "The slab's 4 methods with dispersion agree on the sign, and span 0.48 eV, or 23% of r²SCAN+rVV10's value. RPBE, without dispersion, has the same sign as r²SCAN+rVV10."}, {"quantity": "desorption energy of what leaves", "definition": "The energy of the products apart less that of the path's end. It includes the surface's relaxation afterwards, and no barrier to it was searched for.", "eV": {"r²SCAN+rVV10": 0.98, "HSE06-D3(BJ)": 1.04, "rev-vdW-DF2": 0.87, "RPBE": 0.07, "ωB97M-V": 1.02}, "agreement": "The slab's 4 methods with dispersion agree on the sign, and span 0.17 eV, or 17% of r²SCAN+rVV10's value. RPBE, without dispersion, has the same sign as r²SCAN+rVV10."}], "notes": ["A separate search over sites and conformers found no product of this equation alone that lies more than 0.05 eV below this path's.", "No rate is given, since the barrier or the vibrations that were calculated don't support one."], "states": {"about": "All of these are r²SCAN+rVV10's, unless a key names another method. An atom's number is its place in the cell, and a bonded neighbour is any atom within about 1.3 times the sum of the covalent radii, which at a saddle can be a mere contact. Energies count from the surface before the step, with any arriving gas far away. An imaginary wavenumber is from DFT's curvature along a direction that the optimiser's model gave, so its size is a lower limit. Stiff vibrations are the harmonic ones above 1300 cm⁻¹, of the atoms around the reacting bonds alone. A slab's gap and edges are those of the whole thin slab at its k-points, surface states and underside included, so they aren't the material's own. Where a molecule has no bound empty level, its LUMO is a state of its box. The dipole is the whole cell's, and is positive where its positive end is on top.", "in_order": [{"state": "the surface before the step", "is": "a minimum", "lengths_Å": {"O132–H138": 0.96}, "stiff_vibrations_per_cm": [3836], "bonded_neighbours_Å": {"O132": "H138 0.96, Y116 2.41, Y111 2.50, Y102 2.79", "H138": "O132 0.96"}, "bader_charges_e": {"O132": -1.35, "H138": 0.54}, "gap_eV": {"r²SCAN+rVV10": 3.87, "HSE06-D3(BJ)": 4.67}, "band_edges_from_the_vacuum_eV": {"r²SCAN+rVV10": {"highest_filled": -5.13, "lowest_empty": -1.26}, "HSE06-D3(BJ)": {"highest_filled": -5.8, "lowest_empty": -1.14}}, "dipole_e_Å": 0.03}, {"state": "the arriving gas", "is": "a molecule of SiC₅H₁₅N", "lengths_Å": {"Si139–N153": 1.73}, "bonded_neighbours_Å": {"Si139": "N153 1.73, C144 1.87, C140 1.87, C148 1.88", "N153": "C154 1.45, C152 1.45, Si139 1.73"}, "bader_charges_e": {"Si139": 3.02, "N153": -1.51}, "homo_lumo_gap_eV": {"r²SCAN+rVV10": 4.76, "HSE06-D3(BJ)": 5.13}}, {"state": "the adsorbed complex", "is": "a minimum off the path, the lowest that was found with the gas whole, which may lie at another site", "energy_eV": -0.95, "lengths_Å": {"Si139–N153": 1.78, "N153–Y113": 2.8, "H147–Y109": 2.86}, "stiff_vibrations_per_cm": [3834], "bonded_neighbours_Å": {"Y109": "O121 2.23, O84 2.27, O120 2.30, O98 2.31, O100 2.33, O130 2.49", "Y113": "O125 2.21, O119 2.24, O89 2.24, O120 2.25, O96 2.46, N153 2.80", "Si139": "N153 1.78, C144 1.86, C140 1.87, C148 1.88", "H147": "C144 1.10", "N153": "C152 1.47, C154 1.47, Si139 1.78, Y113 2.80"}, "bader_charges_e": {"Y109": 2.24, "Y113": 2.2, "Si139": 3.0, "H147": 0.07, "N153": -1.47, "sum over the atoms from the gas": -0.06}, "gap_eV": {"r²SCAN+rVV10": 3.84, "HSE06-D3(BJ)": 4.63}, "dipole_e_Å": 0.16, "other_bonds_since_the_reactants": "Y113–N153 formed"}, {"state": "the path's start", "is": "a minimum", "energy_eV": -0.77, "lengths_Å": {"H138–N153": 3.06, "Si139–O132": 3.44, "O132–H138": 0.96, "Si139–N153": 1.78}, "stiff_vibrations_per_cm": [3896], "bonded_neighbours_Å": {"O132": "H138 0.96, Y116 2.36, Y111 2.42", "H138": "O132 0.96", "Si139": "N153 1.78, C144 1.87, C148 1.87, C140 1.87", "N153": "C154 1.46, C152 1.47, Si139 1.78"}, "bader_charges_e": {"O132": -1.35, "H138": 0.54, "Si139": 2.99, "N153": -1.47, "sum over the atoms from the gas": -0.04}, "gap_eV": {"r²SCAN+rVV10": 3.92, "HSE06-D3(BJ)": 4.69}, "dipole_e_Å": 0.27}, {"state": "saddle 1", "is": "a saddle", "energy_eV": 0.15, "lengths_Å": {"H138–N153": 2.03, "Si139–O132": 1.94, "O132–H138": 0.97, "Si139–N153": 1.97}, "angles_deg": {"O132–H138–N153": 109, "Si139–N153–H138": 71, "H138–O132–Si139": 100, "N153–Si139–O132": 80}, "imaginary_wavenumber_per_cm": 72, "stiff_vibrations_per_cm": [3622], "bonded_neighbours_Å": {"O132": "H138 0.97, Si139 1.94, Y111 2.50, Y116 2.61", "H138": "O132 0.97, Y102 2.38, Y111 2.46", "Si139": "C144 1.89, C148 1.92, C140 1.93, O132 1.94, N153 1.97", "N153": "C154 1.46, C152 1.47, Si139 1.97, Y102 2.73"}, "bader_charges_e": {"O132": -1.4, "H138": 0.54, "Si139": 3.0, "N153": -1.35}, "gap_eV": {"r²SCAN+rVV10": 3.56, "HSE06-D3(BJ)": 4.23}, "dipole_e_Å": -0.49, "other_bonds_since_the_reactants": "Y102–H138 and Y102–N153 formed"}, {"state": "intermediate 1", "is": "a minimum", "energy_eV": -0.12, "lengths_Å": {"H138–N153": 2.16, "Si139–O132": 1.76, "O132–H138": 0.99, "Si139–N153": 2.11}, "other_bonds_since_the_reactants": "Y102–H138 and Y102–N153 formed"}, {"state": "saddle 2", "is": "a saddle", "energy_eV": -0.1, "lengths_Å": {"H138–N153": 2.01, "Si139–O132": 1.74, "O132–H138": 0.98, "Si139–N153": 2.37}, "angles_deg": {"O132–H138–N153": 116, "Si139–N153–H138": 61, "H138–O132–Si139": 107, "N153–Si139–O132": 77}, "imaginary_wavenumber_per_cm": 96, "stiff_vibrations_per_cm": [3387], "bonded_neighbours_Å": {"O132": "H138 0.98, Si139 1.74, Y111 2.55, Y116 2.81", "H138": "O132 0.98, Y102 2.44, Y111 2.46", "Si139": "O132 1.74, C140 1.88, C144 1.89, C148 1.92, N153 2.37", "N153": "C154 1.45, C152 1.46, Si139 2.37, Y102 2.56"}, "bader_charges_e": {"O132": -1.47, "H138": 0.58, "Si139": 3.0, "N153": -1.23}, "gap_eV": {"r²SCAN+rVV10": 3.11, "HSE06-D3(BJ)": 3.77}, "dipole_e_Å": -0.36, "other_bonds_since_the_reactants": "Y102–H138 and Y102–N153 formed"}, {"state": "the path's end", "is": "a minimum", "energy_eV": -2.1, "lengths_Å": {"H138–N153": 1.02, "Si139–O132": 1.63, "O132–H138": 2.17, "Si139–N153": 3.76}, "stiff_vibrations_per_cm": [1492, 3367], "bonded_neighbours_Å": {"O132": "Si139 1.63, Y116 2.45, Y111 2.49", "H138": "N153 1.02", "Si139": "O132 1.63, C148 1.87, C140 1.88, C144 1.88", "N153": "H138 1.02, C154 1.46, C152 1.46, Y102 2.57"}, "bader_charges_e": {"O132": -1.62, "H138": 0.4, "Si139": 3.05, "N153": -1.11}, "gap_eV": {"r²SCAN+rVV10": 3.93, "HSE06-D3(BJ)": 4.72}, "dipole_e_Å": 0.05, "other_bonds_since_the_reactants": "Y102–N153 formed, and Y102–O132 parted"}, {"state": "the surface after the step", "is": "a minimum", "lengths_Å": {"Si139–O132": 1.63}, "bonded_neighbours_Å": {"O132": "Si139 1.63, Y116 2.39, Y111 2.50", "Si139": "O132 1.63, C148 1.87, C144 1.87, C140 1.89"}, "bader_charges_e": {"O132": -1.63, "Si139": 3.05}, "gap_eV": {"r²SCAN+rVV10": 3.92, "HSE06-D3(BJ)": 4.71}, "band_edges_from_the_vacuum_eV": {"r²SCAN+rVV10": {"highest_filled": -5.2, "lowest_empty": -1.29}, "HSE06-D3(BJ)": {"highest_filled": -5.89, "lowest_empty": -1.18}}, "dipole_e_Å": -0.04}, {"state": "the leaving gas", "is": "a molecule of C₂H₇N", "lengths_Å": {"H138–N153": 1.01}, "stiff_vibrations_per_cm": [1477, 3517], "bonded_neighbours_Å": {"H138": "N153 1.01", "N153": "H138 1.01, C154 1.45, C152 1.45"}, "bader_charges_e": {"H138": 0.34, "N153": -1.03}, "homo_lumo_gap_eV": {"r²SCAN+rVV10": 5.15, "HSE06-D3(BJ)": 5.6}}]}, "structures": {"about": "Positions in Å of the reacting groups and the atoms that hold them, with the vacuum along +z. The slab is periodic in its plane, so two bonded atoms may be printed a cell apart. The minima and saddles are r²SCAN+rVV10's.", "the path's start": "Y102 -1.93 10.01 14.24; Y111 -3.77 6.57 14.40; Y116 -5.80 9.71 14.55; O132 -4.09 8.58 15.71; H138 -3.96 8.58 16.66; Si139 -2.16 9.46 18.41; C140 -1.23 9.89 19.98; H141 -0.40 9.20 20.17; H142 -0.82 10.90 19.97; H143 -1.90 9.82 20.84; C144 -3.35 10.85 18.04; H145 -4.26 10.49 17.54; H146 -2.89 11.58 17.36; H147 -3.65 11.37 18.95; C148 -2.97 7.80 18.72; H149 -2.28 7.17 19.28; H150 -3.26 7.24 17.83; H151 -3.86 7.93 19.34; C152 -0.01 10.39 17.15; N153 -1.02 9.33 17.05; C154 -0.36 8.03 16.92; H155 -0.50 11.36 17.30; H156 0.54 10.47 16.21; H157 0.70 10.22 17.97; H158 -1.09 7.24 16.74; H159 0.24 7.76 17.81; H160 0.35 8.07 16.08", "saddle 1": "Y102 -1.83 10.09 14.16; Y111 -3.81 6.45 14.37; Y116 -5.81 9.72 14.57; O132 -3.98 8.42 15.91; H138 -3.16 8.57 15.42; Si139 -3.38 8.77 17.72; C140 -2.43 8.42 19.36; H141 -2.19 7.35 19.45; H142 -1.52 8.98 19.57; H143 -3.13 8.62 20.18; C144 -4.13 10.49 17.91; H145 -5.22 10.43 17.86; H146 -3.78 11.17 17.11; H147 -3.87 10.95 18.86; C148 -4.73 7.46 18.13; H149 -4.38 6.46 17.87; H150 -5.66 7.63 17.58; H151 -4.96 7.44 19.20; C152 -0.97 10.31 17.27; N153 -1.73 9.17 16.73; C154 -0.84 8.01 16.76; H155 -1.58 11.21 17.28; H156 -0.10 10.51 16.63; H157 -0.59 10.12 18.28; H158 -1.38 7.10 16.47; H159 -0.42 7.83 17.76; H160 0.02 8.15 16.08", "saddle 2": "Y102 -1.82 10.09 14.19; Y111 -3.80 6.42 14.35; Y116 -5.84 9.74 14.54; O132 -3.83 8.39 15.96; H138 -2.94 8.40 15.53; Si139 -3.63 9.07 17.54; C140 -2.87 8.04 18.91; H141 -2.76 7.00 18.59; H142 -1.89 8.39 19.23; H143 -3.54 8.04 19.77; C144 -3.54 10.94 17.78; H145 -4.51 11.33 18.11; H146 -3.21 11.49 16.89; H147 -2.82 11.18 18.56; C148 -5.49 8.79 17.92; H149 -5.77 7.73 17.87; H150 -6.21 9.31 17.26; H151 -5.73 9.14 18.93; C152 -0.63 10.28 17.22; N153 -1.48 9.28 16.59; C154 -0.76 8.02 16.71; H155 -1.02 11.29 17.06; H156 0.40 10.26 16.82; H157 -0.53 10.13 18.31; H158 -1.38 7.17 16.43; H159 -0.41 7.83 17.74; H160 0.17 8.02 16.10", "the path's end": "Y102 -1.85 10.06 14.14; Y111 -3.80 6.56 14.41; Y116 -5.81 9.70 14.57; O132 -4.44 8.31 16.05; H138 -2.52 9.07 16.72; Si139 -4.95 8.07 17.59; C140 -3.59 7.29 18.62; H141 -3.19 6.39 18.14; H142 -2.76 7.97 18.81; H143 -3.98 6.98 19.60; C144 -5.40 9.73 18.34; H145 -6.28 10.16 17.84; H146 -4.58 10.45 18.26; H147 -5.66 9.64 19.40; C148 -6.45 6.96 17.70; H149 -6.26 6.00 17.21; H150 -7.32 7.44 17.23; H151 -6.72 6.75 18.74; C152 -1.18 10.43 17.47; N153 -1.54 9.33 16.59; C154 -0.73 8.14 16.85; H155 -1.80 11.30 17.24; H156 -0.14 10.71 17.28; H157 -1.28 10.17 18.53; H158 -1.25 7.25 16.47; H159 -0.55 7.98 17.92; H160 0.25 8.24 16.36"}, "notes_on_the_results": {"doubts": ["In the adsorbed complex, from which the barrier counts, the gas is bonded to Y113 and not to the reacting site. By the saddle that hold has given way to Y102–N153, and the value includes that change."]}, "run_times": ["search for the step's paths with the learned potential PET-MAD and D3(BJ) (160 atoms): 6,138 s on 16 vCPUs (AMD EPYC).", "first guesses at the step's saddles with the learned potential PET-MAD and D3(BJ) (160 atoms): 705 s on 16 vCPUs (AMD EPYC).", "searches for saddles and their ends with a learned potential, and not DFT, 3 runs (160 atoms): 28 to 188 s each on one shared H100.", "turning groups about their bonds, with no energies: 5 s on 4 vCPUs (AMD EPYC).", "relaxations with a learned potential, and not DFT, 2 runs (150 to 160 atoms): 35 to 44 s each on one shared H100.", "checks of the proposed structures with the learned potential PET-MAD and D3(BJ), 2 runs (160 atoms): 116 to 872 s each on 8 vCPUs (AMD EPYC).", "r²SCAN+rVV10 relaxation in our DFT code, with the learned potential PET-MAD choosing the steps, 11 runs (138 to 160 atoms): 88 to 256 s each on 16 vCPUs (AMD EPYC, AMD EPYC 9755).", "r²SCAN+rVV10 single point in our DFT code, with a search for lower electronic states, 16 runs (138 to 160 atoms): 169 to 593 s each on 16 vCPUs (AMD EPYC, AMD EPYC 9755, Intel Xeon).", "r²SCAN+rVV10 relaxation of a molecule in our DFT code, with the learned potential PET-MAD choosing the steps, 3 runs (10 to 22 atoms): 23 to 37 s each on 8 vCPUs (AMD EPYC, Intel Xeon).", "r²SCAN+rVV10 single point of a molecule in our DFT code, with a search for lower electronic states, 3 runs (10 to 22 atoms): 25 to 52 s each on 8 vCPUs (AMD EPYC, Intel Xeon).", "r²SCAN+rVV10 search for saddles and their ends in our DFT code, with the learned potential PET-MAD choosing the steps, 2 runs (160 atoms): 1,700 to 2,325 s each on 16 vCPUs (Intel Xeon).", "search for the lowest product with the learned potential PET-MAD and D3(BJ) (160 atoms): 1,429 s on 16 vCPUs (AMD EPYC).", "rev-vdW-DF2 single point of a molecule in our DFT code, with a search for lower electronic states, 2 runs (10 to 22 atoms): 20 to 30 s each on 8 vCPUs (AMD EPYC).", "RPBE single point of a molecule in our DFT code, with a search for lower electronic states, 2 runs (10 to 22 atoms): 13 to 18 s each on 8 vCPUs (AMD EPYC).", "HSE06-D3(BJ) single point of a molecule in our DFT code, with a search for lower electronic states (22 atoms): 15 s on one H200.", "ωB97M-V single point of a molecule in our DFT code, with a search for lower electronic states (22 atoms): 19 s on one H200.", "HSE06-D3(BJ) single point of a molecule in our DFT code, with a search for lower electronic states (10 atoms): 24 s on 8 vCPUs (AMD EPYC).", "ωB97M-V single point of a molecule in our DFT code, with a search for lower electronic states (10 atoms): 57 s on 8 vCPUs (AMD EPYC).", "rev-vdW-DF2 single point in our DFT code, with a search for lower electronic states (138 atoms): 287 s on 16 vCPUs (Intel Xeon).", "RPBE single point in our DFT code, with a search for lower electronic states (138 atoms): 62 s on 16 vCPUs (AMD EPYC).", "HSE06-D3(BJ) single point in our DFT code, with a search for lower electronic states (138 atoms): 23 s on one H200.", "ωB97M-V single point in our DFT code, with a search for lower electronic states (138 atoms): 56 s on one H200.", "rev-vdW-DF2 single points on 6 structures in our DFT code, with a search for lower electronic states (160 atoms): 998 s on 16 vCPUs (AMD EPYC 9755).", "RPBE single points on 6 structures in our DFT code, with a search for lower electronic states (160 atoms): 737 s on 16 vCPUs (AMD EPYC 9755).", "HSE06-D3(BJ) single points on 6 structures in our DFT code, with a search for lower electronic states (160 atoms): 7,839 s on 16 vCPUs (AMD EPYC 9755).", "a run of our DFT code that needed more memory (150 atoms): 1,524 s on 16 vCPUs (AMD EPYC 9755).", "ωB97M-V single points on 6 structures in our DFT code, with a search for lower electronic states (160 atoms): 382 s on one H100.", "r²SCAN+rVV10 force constants by finite differences in our DFT code, 7 runs (138 to 160 atoms): 604 to 2,512 s each on 16 vCPUs (AMD EPYC, AMD EPYC 9755).", "r²SCAN+rVV10 force constants by finite differences in our DFT code, 2 runs (10 to 22 atoms): 73 to 278 s each on 8 vCPUs (AMD EPYC).", "search for paths from the adsorbed complex with the learned potential PET-MAD and D3(BJ) (160 atoms): 2,125 s on 8 vCPUs (AMD EPYC 9755)."]}